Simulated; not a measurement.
{"formula": "Ba5Mg4Zn4", "space_group": "I4/m", "property": "electric field gradients and quadrupole couplings", "method": {"name": "r²SCAN", "program": "dft", "known_error": "In our tests on 74 crystals, 83 quadrupole couplings of various elements lay typically 10% from the measured ones, and within 25% four times in five, though small ones can be far off."}, "notes": ["The gradients are for atoms at rest. Vzz is the tensor's principal value of largest size. A coupling is the size of eQVzz/h, for the isotope's tabulated quadrupole moment Q (Stone, IAEA, INDC(NDS)-0833, 2021). A site's number counts its element's sites in the structure's order."], "caution": "Some of these results are doubtful; see the notes after them.", "structure": {"cell": {"a": 13.129, "c": 4.903}, "sites": [["Ba", "2a", 0, 0, 0], ["Ba", "8h", 0.2898, 0.3666, 0], ["Mg", "8h", 0.098, 0.5649, 0], ["Zn", "8h", 0.0484, 0.2781, 0]], "relaxed_in": "r²SCAN", "starting_structure": "a calculated one from the Alexandria database"}, "values": {"sites": {"Ba1": {"Vzz_1e21_V_per_m2": 4.29, "asymmetry": 0.0, "isotope": "137Ba", "quadrupole_coupling_size_MHz": 24.5, "highest_NQR_line_MHz": 12.2}, "Ba2": {"Vzz_1e21_V_per_m2": 11.4, "asymmetry": 0.64, "isotope": "137Ba", "quadrupole_coupling_size_MHz": 65.3, "highest_NQR_line_MHz": 34.8}, "Mg": {"Vzz_1e21_V_per_m2": -0.52, "asymmetry": 0.77, "isotope": "25Mg", "quadrupole_coupling_size_MHz": 2.53, "highest_NQR_line_MHz": 0.694}, "Zn": {"Vzz_1e21_V_per_m2": 3.83, "asymmetry": 0.27, "Vzz_axis": "at right angles to c", "isotope": "67Zn", "quadrupole_coupling_size_MHz": 11.3, "highest_NQR_line_MHz": 3.34}}}, "ground_state": {"method": "r²SCAN", "program": "dft", "energy_above_hull_meV_per_atom": 30, "magnetic_order": "none"}, "notes_on_the_results": {"notes": ["At Ba1, Ba2 and Mg, a coarser mesh of k-points may change the gradient by up to a quarter, or by 0.04 × 10²¹ V/m² where it is small."]}, "run_times": {"this_property": ["r²SCAN single point with electric field gradients, 2 runs (13 atoms): 15 s (320 k-points) and 40 s (648 k-points) on 16 vCPUs."]}}